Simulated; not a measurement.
{"title": "AsH₃(g) → AsH₂* + H*, at two neighbouring atoms of a step's edge (bare Si and bare Si) on otherwise H-covered Si(001)-2×1 with unrebonded SB steps", "sort": "dissociative adsorption", "process": "epitaxy on Si from the vapour, or its doping, pretreatment or contamination", "equation": "AsH₃(g) → AsH₂* + H*", "surface": "H-covered Si(001)-2×1 with unrebonded SB steps: a strip of the top layer, three dimers long, that repeats every eight surface spacings. The steps cross its dimer rows, and each atom of their edges keeps a dangling bond. Each dangling bond bears H, except at the reacting site. The site is two neighbouring atoms of a step's edge (Si and Si), which are bare. What it costs to uncover a site isn't counted. In the equation, * marks a group on the surface.", "molecules": ["arsine"], "series": [{"series": "dissociative adsorption, as the face changes (reaction: AsH₃(g) → AsH₂* + H*; crystal: Si; cover of the other sites: H)", "what_changes": "the face", "here": "(001)-2×1 with unrebonded SB steps, at two neighbouring atoms of a step's edge (bare Si and bare Si)"}, {"series": "dissociative adsorption, as the reaction changes (crystal: Si; face: (001)-2×1 with unrebonded SB steps; cover of the other sites: H; at two neighbouring atoms of a step's edge (bare Si and bare Si))", "what_changes": "the reaction", "here": "AsH₃(g) → AsH₂* + H*"}], "method": {"slab": "The slab has 7 atomic layers, and was built at the bulk's r²SCAN+rVV10 lattice constants. Its lowest two layers are held, as is the underside's ending of H. The top's reconstruction and cover were chosen, and weren't tested against others. For this record DFT relaxed all but the 128 held atoms of the slab's 302 (Si₂₀₄H₉₈), in a periodic cell of 15.37 by 30.75 Å at 90° (4.73 nm²) that is 25 Å high.", "dft": "Plane-wave PAW DFT in our DFT code, with a cutoff of 510 eV (around which the plane waves fade out), the single k-point (0.25, 0.25), Gaussian smearing of 0.02 eV and a dipole correction. Each gas is one molecule in a box, at the same cutoff. Structures were converged on r²SCAN+rVV10's own forces, to 0.03 eV/Å unless a doubt says otherwise, by our optimiser, in which a learned potential only chooses the next point. Each energy is then a single point with a search for lower electronic states, magnetic ones included. The values in HSE06-D3(BJ), rev-vdW-DF2 and RPBE are such single points on r²SCAN+rVV10's structures, and not those methods' own minima or saddles. RPBE has no dispersion term, so can put a state that dispersion binds, as it does a large adsorbed molecule, far too high.", "search": "Paths were searched with the potential PET-MAD (PET-MAD-S 1.6, learned from r²SCAN without spin), with D3(BJ) added. From 2 choices of reacting atoms it relaxed 99 poses with the bonds half made, tried to climb from 5 of them to saddles, and drove the bonds from 10 other starts, and found 12 paths, repeats included. DFT puts this surface lowest with parallel spins on its two bare atoms, but the potential knows no spin and searched on the closed shell's structure, so a radical's route could have been missed. 2 of the lowest paths were then tried in DFT. The record gives one that runs downhill from the gas if there is one, and otherwise the lowest, preferring those without side reactions. Each saddle has a negative curvature in DFT, and was followed down on both sides. A lower path, or another reaction altogether, may exist. Any barrier between the gas and the path's start wasn't searched for in DFT.", "zero_point_terms": "They are harmonic, from the vibrations of 13 atoms at and around the reacting bonds, with all the others held. Each is for r²SCAN+rVV10's own states, and needn't suit a method whose value is between others."}, "known_errors": ["This sort of step missed our check against measurements. Against 3 measured activation energies of hydrides' and HCl's sticking on Si(001) and Ge(001), with zero-point terms added and the lowest of our mechanisms for each, r²SCAN+rVV10 was off by 0.33 eV on average (98% of their mean size), and too low in each. On the same structures the error was 0.26 eV (77%) in HSE06-D3(BJ), 0.21 eV (62%) in rev-vdW-DF2, 0.19 eV (57%) in RPBE. An apparent activation energy of sticking is only a rough measure of the saddle's energy from the gas.", "In 94 random steps of this kind, a second search with two to four times the tries found a path more than 0.1 eV lower, or one with no barrier, in 6, where barriers averaged 1.0 eV. Six slower ones hadn't ended, and neither search can find a mechanism that wasn't among its routes.", "On our structures, mostly of non-metals, VASP's single points repeated 133 of r²SCAN+rVV10's barriers to 0.008 eV on average (1% of their mean size), and 159 reaction energies to 0.012 eV (1%). A finer k-mesh moved such values by under 0.01 eV on average (under 1%), and by 0.17 eV at most.", "Energies are electronic ones, extrapolated to no smearing, with no zero-point, thermal or entropy terms and no spin–orbit coupling. They hold for this slab and coverage, and the slab's size wasn't varied for this case."], "doubts": ["Some of these results are doubtful; see the notes after them."], "reacting_bonds": {"site_and_mechanism": "AsH₂ goes to a surface Si atom and H to the other", "bonds_to_form": ["As303–Si27", "H304–Si28"], "bonds_to_break": ["As303–H304"]}, "outcome": "One saddle was found on the path.", "values": [{"quantity": "barrier", "definition": "The energy of the saddle less that of the path's start.", "eV": {"r²SCAN+rVV10": 0.08, "HSE06-D3(BJ)": 0.07, "rev-vdW-DF2": 0.06, "RPBE": 0.05}, "agreement": "The slab's 3 methods with dispersion span 0.02 eV.", "zero_point_term_to_add_eV": {"r²SCAN+rVV10": -0.04}}, {"quantity": "saddle's energy from the gas", "definition": "The energy of the saddle less that of the reactants apart. It's negative where the saddle lies below the gas's level.", "eV": {"r²SCAN+rVV10": -0.55, "HSE06-D3(BJ)": -0.84, "rev-vdW-DF2": -0.64, "RPBE": -0.01}, "agreement": "The slab's 3 methods with dispersion agree on the sign, and span 0.29 eV, or 53% of r²SCAN+rVV10's value.", "zero_point_term_to_add_eV": {"r²SCAN+rVV10": 0.04}}, {"quantity": "reverse barrier", "definition": "The energy of the saddle less that of the path's end.", "eV": {"r²SCAN+rVV10": 2.03, "HSE06-D3(BJ)": 1.91, "rev-vdW-DF2": 1.92, "RPBE": 1.94}, "agreement": "The slab's 3 methods with dispersion span 0.12 eV, or 6% of r²SCAN+rVV10's value.", "zero_point_term_to_add_eV": {"r²SCAN+rVV10": -0.03}}, {"quantity": "adsorption energy", "definition": "The energy of the path's start less that of the reactants apart. It's negative where the gas binds. In that state Si27–As303 formed already, though none of the step's bonds has parted. Only places near the reacting sites were searched.", "eV": {"r²SCAN+rVV10": -0.63, "HSE06-D3(BJ)": -0.91, "rev-vdW-DF2": -0.7, "RPBE": -0.06}, "agreement": "The slab's 3 methods with dispersion agree on the sign, and span 0.28 eV, or 44% of r²SCAN+rVV10's value. RPBE, without dispersion, has the same sign as r²SCAN+rVV10.", "zero_point_term_to_add_eV": {"r²SCAN+rVV10": 0.08}}, {"quantity": "reaction energy", "definition": "The energy of the path's end less that of the reactants apart. It's negative where the step releases energy. The product is the minimum in which this path ends, and may not be the lowest.", "eV": {"r²SCAN+rVV10": -2.58, "HSE06-D3(BJ)": -2.75, "rev-vdW-DF2": -2.56, "RPBE": -1.95}, "agreement": "The slab's 3 methods with dispersion agree on the sign, and span 0.19 eV, or 7% of r²SCAN+rVV10's value. RPBE, without dispersion, has the same sign as r²SCAN+rVV10.", "zero_point_term_to_add_eV": {"r²SCAN+rVV10": 0.07}}], "rate_constants": {"about": "log₁₀ of rates in s⁻¹ over one saddle at one site, by harmonic transition-state theory. Each takes its method's energies, and r²SCAN+rVV10's quantum vibrations of the atoms that the zero-point terms cover, with those under 50 cm⁻¹ raised to that. The spread is that of the methods with dispersion. It isn't the whole error, since tunnelling, other paths, anharmonic motion and the other atoms' entropy are left out. None is given where a barrier is too low for the theory, or from a molecule that the method binds by under 3kT. They haven't been checked against measurements, and aren't rates of growth or etching.", "tables": [{"of": "From the gas over the saddle. It's for a free site and an ideal gas at 1 Torr, and holds while adsorbed molecules mostly desorb again. None is given where they would mostly fill the site.", "rates": [{"celsius": 800, "log10_per_second": {"r²SCAN+rVV10": 4.4, "HSE06-D3(BJ)": null, "rev-vdW-DF2": null, "RPBE": 1.8}}, {"celsius": 1000, "log10_per_second": {"r²SCAN+rVV10": 4.1, "HSE06-D3(BJ)": null, "rev-vdW-DF2": 4.4, "RPBE": 1.9}}]}, {"of": "From the path's start over the saddle. The molecule can desorb instead, so this doesn't rank gases by how readily they react.", "rates": [{"celsius": 800, "log10_per_second": {"r²SCAN+rVV10": 12.4, "HSE06-D3(BJ)": null, "rev-vdW-DF2": null, "RPBE": null}}, {"celsius": 1000, "log10_per_second": {"r²SCAN+rVV10": 12.5, "HSE06-D3(BJ)": null, "rev-vdW-DF2": null, "RPBE": null}}]}, {"of": "Backwards from the path's end over the saddle.", "rates": [{"celsius": 400, "log10_per_second": {"r²SCAN+rVV10": -2.2, "HSE06-D3(BJ)": -1.3, "rev-vdW-DF2": -1.4, "RPBE": -1.5}, "spread_in_decades": 0.9}, {"celsius": 600, "log10_per_second": {"r²SCAN+rVV10": 1.3, "HSE06-D3(BJ)": 1.9, "rev-vdW-DF2": 1.9, "RPBE": 1.8}, "spread_in_decades": 0.6}, {"celsius": 800, "log10_per_second": {"r²SCAN+rVV10": 3.5, "HSE06-D3(BJ)": 4.0, "rev-vdW-DF2": 4.0, "RPBE": 3.9}, "spread_in_decades": 0.5}, {"celsius": 1000, "log10_per_second": {"r²SCAN+rVV10": 5.0, "HSE06-D3(BJ)": 5.4, "rev-vdW-DF2": 5.4, "RPBE": 5.3}, "spread_in_decades": 0.4}]}]}, "states": {"about": "All of these are r²SCAN+rVV10's, unless a key names another method. An atom's number is its place in the cell, and a bonded neighbour is any atom within about 1.3 times the sum of the covalent radii, which at a saddle can be a mere contact. Energies count from the surface before the step, with any arriving gas far away. An imaginary wavenumber is from DFT's curvature along a direction that the optimiser's model gave, so its size is a lower limit. Stiff vibrations are the harmonic ones above 1300 cm⁻¹, of the atoms around the reacting bonds alone. Bader's charges are left out where their basins were doubtful, and on a slab with covalent bonds between like atoms, where their signs can mislead. Löwdin's are on another scale, and are too positive by the electrons that their orbitals miss, as their mean shows. Atoms' moments are Hirshfeld's. A slab's gap and edges are those of the whole thin slab at its k-points, surface states and underside included, so they aren't the material's own. Those points omit Γ, so they can overstate even the slab's gap, and serve only to compare states. Where a molecule has no bound empty level, its LUMO is a state of its box. The dipole is the whole cell's, and is positive where its positive end is on top.", "in_order": [{"state": "the surface before the step", "is": "a minimum", "stiff_vibrations_per_cm": [2158, 2165], "bonded_neighbours_Å": {"Si27": "Si59 2.32, Si3 2.34, Si58 2.35", "Si28": "Si59 2.32, Si4 2.34, Si60 2.35"}, "loewdin_charges_e": {"Si27": 0.01, "Si28": 0.01, "mean of all atoms": 0.04}, "moments_muB": {"cell": -2.0, "Si27": -0.59, "Si28": -0.59}, "gap_eV": {"r²SCAN+rVV10": 1.11, "HSE06-D3(BJ)": 1.45}, "band_edges_from_the_vacuum_eV": {"r²SCAN+rVV10": {"highest_filled": -5.06, "lowest_empty": -3.95}, "HSE06-D3(BJ)": {"highest_filled": -5.25, "lowest_empty": -3.8}}, "dipole_e_Å": 0.43}, {"state": "the arriving gas", "is": "a molecule of AsH₃", "lengths_Å": {"As303–H304": 1.52}, "stiff_vibrations_per_cm": [2189, 2204, 2204], "bonded_neighbours_Å": {"As303": "H306 1.52, H305 1.52, H304 1.52", "H304": "As303 1.52"}, "loewdin_charges_e": {"As303": 0.09, "H304": 0.03, "mean of all atoms": 0.04}, "homo_lumo_gap_eV": {"r²SCAN+rVV10": 6.79, "HSE06-D3(BJ)": 6.85}}, {"state": "the path's start", "is": "a minimum", "energy_eV": -0.63, "lengths_Å": {"As303–Si27": 2.43, "H304–Si28": 3.39, "As303–H304": 1.49}, "stiff_vibrations_per_cm": [2125, 2135, 2227, 2274, 2288], "bonded_neighbours_Å": {"Si27": "Si59 2.34, Si3 2.35, Si58 2.38, As303 2.43", "Si28": "Si59 2.35, Si4 2.38, Si60 2.39", "As303": "H304 1.49, H305 1.50, H306 1.50, Si27 2.43", "H304": "As303 1.49"}, "loewdin_charges_e": {"Si27": 0.1, "Si28": -0.29, "As303": 0.45, "H304": 0.08, "mean of all atoms": 0.04}, "gap_eV": {"r²SCAN+rVV10": 1.4, "HSE06-D3(BJ)": 1.8}, "dipole_e_Å": 0.76}, {"state": "the saddle", "is": "a saddle", "energy_eV": -0.55, "lengths_Å": {"As303–Si27": 2.39, "H304–Si28": 2.63, "As303–H304": 1.53}, "angles_deg": {"H304–As303–Si27": 104, "As303–H304–Si28": 128}, "imaginary_wavenumber_per_cm": 64, "stiff_vibrations_per_cm": [1956, 2126, 2135, 2190, 2272], "bonded_neighbours_Å": {"Si27": "Si3 2.35, Si59 2.35, Si58 2.36, As303 2.39", "Si28": "Si59 2.36, Si4 2.38, Si60 2.39", "As303": "H305 1.50, H306 1.50, H304 1.53, Si27 2.39", "H304": "As303 1.53"}, "loewdin_charges_e": {"Si27": 0.1, "Si28": -0.28, "As303": 0.41, "H304": 0.07, "mean of all atoms": 0.04}, "gap_eV": {"r²SCAN+rVV10": 1.41, "HSE06-D3(BJ)": 1.8}, "dipole_e_Å": 0.74}, {"state": "the path's end", "is": "a minimum", "energy_eV": -2.58, "lengths_Å": {"As303–Si27": 2.39, "H304–Si28": 1.5, "As303–H304": 4.1}, "stiff_vibrations_per_cm": [2137, 2147, 2153, 2162, 2164], "bonded_neighbours_Å": {"Si27": "Si3 2.35, Si59 2.36, Si58 2.36, As303 2.39", "Si28": "H304 1.50, Si59 2.34, Si4 2.36, Si60 2.37", "As303": "H306 1.52, H305 1.52, Si27 2.39", "H304": "Si28 1.50"}, "loewdin_charges_e": {"Si27": 0.1, "Si28": 0.13, "As303": 0.03, "H304": -0.05, "mean of all atoms": 0.04}, "gap_eV": {"r²SCAN+rVV10": 1.98, "HSE06-D3(BJ)": 2.43}, "dipole_e_Å": 0.42}]}, "structures": {"about": "Positions in Å of the reacting groups and the atoms that hold them, with the vacuum along +z. The slab is periodic in its plane, so two bonded atoms may be printed a cell apart. The minima and saddles are r²SCAN+rVV10's.", "the path's start": "Si3 8.47 15.49 14.95; Si4 10.88 15.32 14.93; Si27 7.82 13.67 13.62; Si28 11.45 13.21 14.00; Si58 5.74 13.45 12.50; Si59 9.78 13.41 12.36; Si60 13.35 13.48 12.57; As303 8.24 12.08 15.41; H304 9.22 10.97 15.21; H305 8.79 12.77 16.61; H306 7.04 11.39 16.01", "the saddle": "Si3 8.47 15.51 14.95; Si4 10.88 15.32 14.94; Si27 7.78 13.69 13.63; Si28 11.47 13.21 14.00; Si58 5.72 13.46 12.49; Si59 9.76 13.40 12.39; Si60 13.35 13.48 12.56; As303 8.14 12.19 15.45; H304 9.66 11.98 15.46; H305 7.86 12.80 16.79; H306 7.53 10.82 15.58", "the path's end": "Si3 8.41 15.46 14.97; Si4 10.82 15.41 14.99; Si27 7.71 13.54 13.81; Si28 11.46 13.48 13.79; Si58 5.76 13.50 12.49; Si59 9.59 13.35 12.39; Si60 13.45 13.48 12.50; As303 7.50 12.02 15.65; H304 11.47 12.28 14.68; H305 6.53 13.02 16.28; H306 6.34 11.26 15.02"}, "notes_on_the_results": {"doubts": ["The total spin changes between the reactants apart and the path's start. The crossing between the spin states wasn't calculated, and may lie higher or slow the step."]}, "run_times": ["relaxations with the learned potential PET-MAD and D3(BJ) (302 atoms): 51 s on 8 vCPUs (AMD EPYC).", "r²SCAN+rVV10 relaxation in our DFT code, with the learned potential PET-MAD choosing the steps, 2 runs (302 atoms): 612 to 679 s each on 16 vCPUs (AMD EPYC).", "a run of our DFT code that needed more memory, 18 runs (302 to 306 atoms): 142 to 816 s each on 16 vCPUs (AMD EPYC, Intel Xeon).", "r²SCAN+rVV10 single point in our DFT code, with a search for lower electronic states, 9 runs (302 to 306 atoms): 219 to 706 s each on 32 vCPUs (AMD EPYC, Intel Xeon).", "r²SCAN+rVV10 single point in our DFT code, with a search for lower electronic states (302 atoms): 1,069 s on 16 vCPUs (AMD EPYC).", "search for the step's paths with the learned potential PET-MAD and D3(BJ) (306 atoms): 3,462 s on 16 vCPUs (AMD EPYC).", "r²SCAN+rVV10 relaxation in our DFT code, with the learned potential PET-MAD choosing the steps, 5 runs (302 to 306 atoms): 411 to 965 s each on 32 vCPUs (AMD EPYC, Intel Xeon).", "r²SCAN+rVV10 relaxation of a molecule in our DFT code, with the learned potential PET-MAD choosing the steps (4 atoms): 14 s on 8 vCPUs (AMD EPYC).", "r²SCAN+rVV10 single point of a molecule in our DFT code, with a search for lower electronic states (4 atoms): 15 s on 8 vCPUs (AMD EPYC).", "r²SCAN+rVV10 search for saddles and their ends in our DFT code, with the learned potential PET-MAD choosing the steps (306 atoms): 3,940 s on 32 vCPUs (AMD EPYC).", "rev-vdW-DF2 single point of a molecule in our DFT code, with a search for lower electronic states (4 atoms): 11 s on 8 vCPUs (AMD EPYC).", "RPBE single point of a molecule in our DFT code, with a search for lower electronic states (4 atoms): 7 s on 8 vCPUs (AMD EPYC).", "HSE06-D3(BJ) single point of a molecule in our DFT code, with a search for lower electronic states (4 atoms): 12 s on 8 vCPUs (AMD EPYC).", "rev-vdW-DF2 single point in our DFT code, with a search for lower electronic states (302 atoms): 524 s on 32 vCPUs (AMD EPYC).", "RPBE single point in our DFT code, with a search for lower electronic states (302 atoms): 738 s on 16 vCPUs (AMD EPYC).", "HSE06-D3(BJ) single point in our DFT code, with a search for lower electronic states (302 atoms): 44 s on one H200.", "rev-vdW-DF2 single points on 3 structures in our DFT code, with a search for lower electronic states (306 atoms): 587 s on 32 vCPUs (AMD EPYC).", "RPBE single points on 3 structures in our DFT code, with a search for lower electronic states (306 atoms): 1,124 s on 16 vCPUs (Intel Xeon).", "HSE06-D3(BJ) single points on 3 structures in our DFT code, with a search for lower electronic states (306 atoms): 144 s on one H200.", "r²SCAN+rVV10 force constants by finite differences in our DFT code, 3 runs (306 atoms): 3,879 to 4,720 s each on 16 vCPUs (AMD EPYC, Intel Xeon).", "r²SCAN+rVV10 force constants by finite differences in our DFT code (4 atoms): 38 s on 8 vCPUs (AMD EPYC).", "r²SCAN+rVV10 force constants by finite differences in our DFT code (302 atoms): 2,759 s on 32 vCPUs (AMD EPYC)."]}